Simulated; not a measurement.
{"formula": "CuAg14Ge", "space_group": "Amm2", "property": "electric field gradients and quadrupole couplings", "method": {"name": "r²SCAN", "program": "dft", "known_error": "In our tests on 74 crystals, 83 quadrupole couplings of various elements lay typically 10% from the measured ones, and within 25% four times in five, though small ones can be far off."}, "notes": ["The gradients are for atoms at rest. Vzz is the tensor's principal value of largest size. A coupling is the size of eQVzz/h, for the isotope's tabulated quadrupole moment Q (Stone, IAEA, INDC(NDS)-0833, 2021). A site's number counts its element's sites in the structure's order."], "caution": "Some of these results are doubtful; see the notes after them.", "structure": {"cell": {"a": 9.406, "b": 5.771, "c": 9.996}, "sites": [["Cu", "2a", 0, 0, 0], ["Ag", "2b", 0.5, 0, 0.1647], ["Ag", "2b", 0.5, 0, 0.665], ["Ag", "4c", 0.2476, 0, 0.8341], ["Ag", "4c", 0.2514, 0, 0.3323], ["Ag", "4d", 0, 0.2493, 0.2532], ["Ag", "4e", 0.5, 0.2496, 0.9165], ["Ag", "8f", 0.2433, 0.2475, 0.0815], ["Ge", "2a", 0, 0, 0.5008]], "relaxed_in": "r²SCAN", "starting_structure": "a calculated one from the Alexandria database"}, "values": {"sites": {"Cu": {"Vzz_1e21_V_per_m2": 1.25, "asymmetry": 0.02, "Vzz_axis": "along b (towards a neighbouring Ge)", "isotope": "63Cu", "quadrupole_coupling_size_MHz": 6.63, "highest_NQR_line_MHz": 3.31}, "Ag1": {"Vzz_1e21_V_per_m2": null}, "Ag2": {"Vzz_1e21_V_per_m2": 0.72, "asymmetry": 0.29}, "Ag3": {"Vzz_1e21_V_per_m2": null}, "Ag4": {"Vzz_1e21_V_per_m2": null}, "Ag5": {"Vzz_1e21_V_per_m2": 1.83, "asymmetry": 0.63}, "Ag6": {"Vzz_1e21_V_per_m2": null}, "Ag7": {"Vzz_1e21_V_per_m2": null}, "Ge": {"Vzz_1e21_V_per_m2": null}}}, "ground_state": {"method": "r²SCAN", "program": "dft", "energy_above_hull_meV_per_atom": 59, "magnetic_order": "none"}, "notes_on_the_results": {"notes": ["In 10²¹ V/m², Vzz comes out as −0.56 (asymmetry 0.64) at Ag1, −0.54 (asymmetry 0.20) at Ag3, −0.7 (asymmetry 0.01) at Ag4, +0.42 (asymmetry 0.88) at Ag6, −0.61 (asymmetry 0.56) at Ag7 and +1.19 (asymmetry 0.98) at Ge. That isn't given as a value, since it changes much with the k-points.", "At Cu, a coarser mesh of k-points changes the gradient by 20%.", "By Löwdin's projections, Cu's d orbitals hold 9.83 electrons, and dxy + dx²−y² − (dxz + dyz)/2 − dz² is +0.03, with z along the axis of Vzz. These counts move charge from anions to cations, so they compare only between sites with like neighbours, and to about 0.03 electron. A positive imbalance makes Vzz more positive, but uneven p orbitals, which aren't counted, often outweigh it.", "At Ag2 and Ag5, a coarser mesh of k-points may change the gradient by up to a quarter, or by 0.04 × 10²¹ V/m² where it is small.", "Where the asymmetry is near 1, Vzz's sign and axis say little."]}, "run_times": {"this_property": ["r²SCAN single point with electric field gradients, 2 runs (16 atoms): 55 s (400 k-points) and 2.1 min (847 k-points) on 16 vCPUs (Intel Xeon).", "r²SCAN single point (16 atoms, 864 k-points): 1.8 min on 16 vCPUs (Intel Xeon).", "Together these used 78 vCPU-minutes."]}}